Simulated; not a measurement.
{"formula": "SrCaSi", "space_group": "Pnma", "property": "point defect", "of": {"defect": "Cr on Ca's site"}, "method": {"name": "r²SCAN supercell at one k-point, searched from several starting structures in PBEsol, corrected for its size, and set against HSE06's band edges", "program": "VASP 6.6.1, with our DFT code for the band edges and the permittivity, and pydefect 0.10.1 for the correction", "known_error": "Twenty-nine levels of Ti to Cu, nearly all in tetrahedral semiconductors, were 0.2 eV from measured ones on average, but both in gaps of over 3.5 eV were 0.8 too high; formation energies were 0.5 eV off for Schottky and Frenkel pairs, nearly all in halides, and a like calculation of neutral oxygen vacancies was 0.8 eV off."}, "notes": ["Charges from +4 to −2 were calculated, in a supercell of 48 atoms whose images lie 12.2 Å apart. There, at one mean-value k-point, away from Γ, VASP relaxed 41 defect structures with PBEsol, and then, with r²SCAN, the best at each charge that the defect held. A relaxation stops, often at its first step in the second functional, once it is predicted to gain under 4 meV more in the first or 8 meV in the second, and that gain is counted. One that runs out of steps may have up to 50 meV left. The size correction (after Kumagai and Oba) uses a static permittivity of 23 to 26 by axis."], "caution": "Some of these results are doubtful; see the notes after them.", "values": {"host_band_gap_eV": 0.86, "stable_charges": [2, 1, 0, -1], "transition_levels": [{"charges": "+2/+1", "above_valence_band_eV": 0.04, "below_conduction_band_eV": 0.81}, {"charges": "+1/0", "above_valence_band_eV": 0.27, "below_conduction_band_eV": 0.59}, {"charges": "0/-1", "above_valence_band_eV": 0.46, "below_conduction_band_eV": 0.39}], "formation_energy_with_fermi_level_at_valence_band_top_eV": {"+2": 0.94, "+1": 0.98, "0": 1.25, "-1": 1.71}, "formation_energy_with_fermi_level_in_mid_gap_eV": 1.25, "growth_for_these_energies": {"favours_the_defect": "most", "chemical_potentials_from_elements_at_0_K_eV": {"Cr": 0.0, "Ca": -0.55}, "in_equilibrium_with": ["elemental Cr", "solid SrSi from the Materials Project"]}, "unpaired_electrons": {"+2": 2, "+1": 3, "0": 4, "-1": 5}, "capture_of_a_carrier": {"charge_before": -1, "captures": "hole", "zero_phonon_line_eV": 0.46, "relaxation_energy_eV": 0.13, "mean_phonon_energy_meV": null, "huang_rhys_factor": null, "classical_barrier_to_nonradiative_capture_eV": null, "emission_peak_if_radiative_eV": 0.34, "emission_width_at_300_K_eV": 0.19}}, "structure": {"cell": {"a": 8.098, "b": 4.933, "c": 9.097}, "sites": [["Sr", "4c", 0.0222, 0.25, 0.1794], ["Ca", "4c", 0.1475, 0.25, 0.5744], ["Si", "4c", 0.2681, 0.25, 0.895]], "relaxed_in": "r²SCAN", "starting_structure": "a measured one from the Crystallography Open Database"}, "ground_state": {"method": "r²SCAN", "program": "our DFT code", "energy_above_hull_meV_per_atom": 0, "magnetic_order": "none"}, "notes_on_the_results": {"notes": ["Aligned by the mean electrostatic potential, HSE06's valence-band top lies 0.15 eV below r²SCAN's, and its conduction-band bottom 0.01 eV above r²SCAN's, whose gap is 0.69 eV with the supercell's settings. Unless it is said below, a deep level stays put while those edges move, so its depth changes by that edge's shift.", "At a charge of +2, with two unpaired electrons and 83% of the atoms' spin on one Cr, it has 4 Si at 2.65 to 2.87 Å, 2 Sr at 3.52 Å and 2 Ca at 3.62 Å, where Ca had 4 Si at 3.04 to 3.09 Å, 2 Sr at 3.60 Å and 2 Ca at 3.69 Å. At a charge of +1, with three unpaired electrons and 87% of the atoms' spin on one Cr, it has 4 Si at 2.70 to 3.00 Å, 2 Sr at 3.50 Å and 2 Ca at 3.57 to 3.63 Å, where Ca had 4 Si at 3.04 to 3.09 Å, 2 Sr at 3.60 Å and 2 Ca at 3.69 Å. At a charge of 0, with four unpaired electrons and 92% of the atoms' spin on one Cr, it has 4 Si at 2.73 to 3.19 Å, 2 Ca at 3.51 Å and 2 Sr at 3.51 Å, where Ca had 4 Si at 3.04 to 3.09 Å, 2 Sr at 3.60 Å and 2 Ca at 3.69 Å. At a charge of −1, with five unpaired electrons and 94% of the atoms' spin on one Cr, it has 4 Si at 2.86 to 3.26 Å, 3 Sr at 3.42 to 3.49 Å and 2 Ca at 3.47 Å, where Ca had 4 Si at 3.04 to 3.09 Å, 2 Sr at 3.60 Å and 2 Ca at 3.69 Å.", "At a charge of −1 the defect can capture a hole from the valence-band top, which frees 0.46 eV. The atoms then move, by 1.8 amu^½ Å in mass-weighted distance, and give 0.13 eV to phonons, so the emission peaks at 0.34 eV. Of that relaxation, 0.07 eV is the correction for the cell's size, mostly for the ions' polarisation beyond it. The motion and its forces are only those within the cell. They relax too little within the cell for the phonons' energy to be told from noise, but by a classical estimate the band is 0.19 eV wide at half its height at 300 K. As it came, that energy is 17 meV, for a Huang–Rhys factor of 7.3, which is only for information. The two states' parabolas cross 0.22 eV up, which is the classical barrier to capture without light. Any error in HSE06's gap passes into these energies. This isn't the light of a transition within Cr's own d or f shells, which wasn't calculated. With so little relaxation the barrier can't be told from noise either. In our tests in GaN, this method's emission peaks were 0.15 to 0.9 eV too low.", "Where Cr has a partly filled d or f shell, its levels are less sure, since r²SCAN misplaces such a shell. That near the valence-band top, and at so high a charge, (+2/+1) may not lie in the gap at all, given the error of the correction for the cell's size.", "With the Fermi level at the valence-band top, the formation energy is 2.10 eV at a charge of +4 and 6.26 eV at −2. By these runs those charges are never stable, and in a larger cell the defect may not keep them.", "The level (+2/+1) lies inside r²SCAN's own valence band, and would leave the gap if it moved with that edge to HSE06's. The charges +1 and 0 are stable by 0.11 eV at most, which is within this method's error, so they may not all be stable. Only the nearest neighbours are listed, so longer bonds may be left out.", "The remaining notes are on the crystal's structure and ground state.", "At its size, the gap in r²SCAN is typically 20 to 40% too narrow, by our tests, and can be under half the real one."]}, "run_times": {"this_property": ["Our DFT code, r²SCAN single point (12 atoms, 45 k-points): 8 s on 4 vCPUs (AMD EPYC).", "Our DFT code, HSE06 single point with band energies (12 atoms, 54 k-points, bands at 3 k-points): 2.5 min on 16 vCPUs (AMD EPYC).", "Our DFT code, r²SCAN single point with band energies (12 atoms, 54 k-points, bands at 4 k-points): 9 s on 4 vCPUs (AMD EPYC).", "Our DFT code, r²SCAN DFPT Γ-point phonons, permittivity and Born charges with their ground state (12 atoms, 108 k-points, 500-point k-mesh for the density and further k-points of its own for the field's response): 2.3 min on 16 vCPUs (AMD EPYC).", "pydefect, finite-size charge corrections, 43 runs: 1 to 3 s each on 4 vCPUs (AMD EPYC), summing to 85 s.", "Its runs, timed or not, include those on the perfect crystal, and any on an element, but not those behind its hull of competing phases."]}}